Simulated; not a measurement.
{"formula": "CoZrF6", "space_group": "R-3", "property": "electronic permittivity and Born charges", "method": {"name": "HSE06 perturbation theory, with the ions held, on the structure from r²SCAN+U (U = 2.3 eV on Co), in its magnetic order and averaged over that order's domains", "program": "dft", "known_error": "In our tests of HSE06 on 15 magnetic insulators, beside four in which it gave no value or didn't finish, the electronic permittivity was typically 6% from the measured one, and no crystal's mean error was much over 10%, except in two compounds of Eu, whose values were 20 and 51% too high."}, "notes": ["The indices and the reflectance, at normal incidence, hold well below the gap and above the vibrations, and the polarisability is by Clausius and Mossotti's relation. A single permittivity is a mean over directions, and the single index and the reflectance follow from the mean electronic permittivity. The principal indices are listed lowest first, and the birefringence is their spread.", "Tensors have x along a and y in the plane of a and b, and a Born tensor is that of the atom at its site's listed position, with a row for each direction of the field.", "The structure's stability wasn't tested in HSE06.", "The remaining notes are on the crystal's structure and ground state.", "In our tests on five chlorides and bromides, the gap in r²SCAN with a U was up to 1.5 eV too narrow. We have tested no fluoride, whose gap may be several eV too narrow.", "r²SCAN+U can choose the wrong magnetic order, or give one to a crystal that really has none."], "structure": {"cell": {"a": 5.481, "c": 13.91}, "sites": [["Co", "3a", 0, 0, 0], ["Zr", "3b", 0, 0, 0.5], ["F", "18f", -0.0029, 0.4075, 0.7498]], "relaxed_in": "r²SCAN+U (U = 2.3 eV on Co)", "starting_structure": "a measured one from the Crystallography Open Database"}, "values": {"electronic_permittivity": 2.15, "refractive_index": 1.47, "principal_refractive_indices": [1.466, 1.466, 1.471], "birefringence": 0.005, "reflectance_below_the_gap": 0.036, "electronic_polarisability_Å3_per_formula_unit": 8.01, "electronic_permittivity_tensor": [[2.15, 0, 0], [0, 2.15, 0], [0, 0, 2.16]], "born_charges_e": [{"site": "Co", "mean": 2.45, "tensor": [[2.41, 0.23, 0], [-0.23, 2.41, 0], [0, 0, 2.53]]}, {"site": "Zr", "mean": 4.76, "tensor": [[4.74, -0.29, 0], [0.29, 4.74, 0], [0, 0, 4.79]]}, {"site": "F", "mean": -1.2, "tensor": [[-1.55, -0.38, 0.71], [-0.4, -0.83, 0.32], [0.74, 0.32, -1.22]]}]}, "ground_state": {"method": "r²SCAN+U", "program": "dft", "energy_above_hull_meV_per_atom": 21, "magnetic_order": "antiferromagnetic"}, "run_times": {"this_property": ["HSE06 single point (16 atoms, 12 k-points, spin-polarised): 1.7 min on 16 vCPUs (AMD EPYC).", "HSE06 DFPT permittivity and Born charges with their ground state (16 atoms, 12 k-points, spin-polarised): 7.7 min on 16 vCPUs (AMD EPYC).", "Together these used 2.5 vCPU-hours."]}}